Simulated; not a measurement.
{"formula": "TaNb6W3", "space_group": "P2_1/m", "property": "Bader charges", "method": {"name": "r²SCAN, with Bader's analysis of the density", "program": "our DFT code", "known_error": "In our tests on over 100 crystals, our DFT code's and VASP's mean charges of an element differed by 0.01 e in the median, and by about 0.3 e at most, in perchlorates, where our DFT code's match a calculation with all the electrons."}, "notes": ["Sites are numbered by element in the order of the structure's list, and are given only where an element's atoms differ by 0.05 e or more.", "A Bader charge is not an oxidation state: in a salt it's usually smaller, and in an alloy it also counts how the atoms share the space.", "Our own script averages the atoms' charges, and gives any maximum of the density on a bond between two like atoms of a non-metal or metalloid to those atoms.", "Electrons between the atoms, as in an electride, count as an atom's unless the density has a maximum there.", "The values leave out spin–orbit coupling."], "structure": {"cell": {"a": 7.976, "b": 4.59, "c": 9.787, "beta": 105.29}, "sites": [["Ta", "2e", 0.0484, 0.25, 0.4032], ["Nb", "2e", 0.1595, 0.25, 0.7053], ["Nb", "2e", 0.3541, 0.25, 0.2992], ["Nb", "2e", 0.5492, 0.25, 0.9013], ["Nb", "2e", 0.7413, 0.25, 0.4964], ["Nb", "2e", 0.8521, 0.25, 0.797], ["Nb", "2e", 0.9458, 0.25, 0.0975], ["W", "2e", 0.2506, 0.25, 0.0011], ["W", "2e", 0.4497, 0.25, 0.6003], ["W", "2e", 0.6497, 0.25, 0.1988]], "relaxed_in": "r²SCAN", "starting_structure": "a calculated one from the Alexandria database"}, "values": {"mean_charges_e": {"Ta": -0.07, "Nb": 0.41, "W": -0.79}, "charges_of_unlike_sites_e": {"Nb1": 0.39, "Nb2": 0.47, "Nb3": 0.62, "Nb4": 0.38, "Nb5": 0.18, "Nb6": 0.4, "W1": -0.89, "W2": -0.77, "W3": -0.72}, "mean_basin_volumes_Å3": {"Ta": 18.5, "Nb": 15.7, "W": 20.0}}, "ground_state": {"method": "r²SCAN", "program": "our DFT code", "energy_above_hull_meV_per_atom": 30, "magnetic_order": "none"}, "run_times": {"this_property": ["Our DFT code, r²SCAN single point with Bader charges (20 atoms, 270 k-points): 44 s on 16 vCPUs (AMD EPYC)."]}}